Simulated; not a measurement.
{"formula": "Rb2NaGaI4", "space_group": "P2/m", "property": "Bader charges", "method": {"name": "r²SCAN+rVV10, with Bader's analysis of the density", "program": "our DFT code", "known_error": "In our tests on over 100 crystals, our DFT code's and VASP's mean charges of an element differed by 0.01 e in the median, and by about 0.3 e at most, in perchlorates, where our DFT code's match a calculation with all the electrons."}, "notes": ["Sites are numbered by element in the order of the structure's list, and are given only where an element's atoms differ by 0.05 e or more.", "A Bader charge is not an oxidation state: in a salt it's usually smaller, and in an alloy it also counts how the atoms share the space.", "Our own script averages the atoms' charges, and gives any maximum of the density on a bond between two like atoms of a non-metal or metalloid to those atoms.", "The values leave out spin–orbit coupling.", "The remaining notes are on the crystal's structure and ground state.", "The gap of a halide in r²SCAN+rVV10 is typically 25 to 35% too narrow, by our tests."], "structure": {"cell": {"a": 8.399, "b": 4.827, "c": 8.531, "beta": 108.97}, "sites": [["Rb", "1a", 0, 0, 0], ["Rb", "1e", 0.5, 0.5, 0], ["Na", "1f", 0, 0.5, 0.5], ["Ga", "1g", 0.5, 0, 0.5], ["I", "2m", 0.2351, 0, 0.7166], ["I", "2n", 0.2563, 0.5, 0.2815]], "relaxed_in": "r²SCAN+rVV10", "starting_structure": "a calculated one from the Alexandria database"}, "values": {"mean_charges_e": {"Rb": 0.81, "Na": 0.88, "Ga": 0.57, "I": -0.77}, "charges_of_unlike_sites_e": {"I1": -0.79, "I2": -0.74}, "mean_basin_volumes_Å3": {"Rb": 30.0, "Na": 10.8, "Ga": 25.8, "I": 57.3}}, "ground_state": {"method": "r²SCAN+rVV10", "program": "our DFT code", "energy_above_hull_meV_per_atom": 74, "magnetic_order": "none"}, "run_times": {"this_property": ["Our DFT code, r²SCAN+rVV10 single point with Bader charges (8 atoms, 120 k-points): 34 s on 4 vCPUs (Intel Xeon)."]}}